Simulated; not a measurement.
{"formula": "IrSbSe", "space_group": "P2_1/c", "property": "orbital make-up of the electronic states", "method": {"name": "r²SCAN, with Löwdin's projections of the states", "program": "our DFT code", "known_error": "In our tests on 61 crystals, our DFT code and VASP agreed within 0.05 eV on a centre and 1 point on a share nine times in ten, but another choice of orbitals often changes a share by 10 to 60% of itself, and typically moves a centre by 0.1 eV, or by 0.3 for an early metal's d and 0.7 for a metal's p."}, "notes": ["Our DFT code projects the states on free atoms' orbitals, made orthogonal by Löwdin's method, and our own script averages over energy, so counts and shares are approximate.", "A shell's centre is the mean energy of the middle 80% of its filled states, over all its element's atoms, and its marks are the means around their 10% and 90% points. Its count includes its share of the bonds, so a formally empty shell has one too.", "Energies are from the valence-band top, and states are counted down to −12 eV, or −17 for Sb 5s, Sb 5p and Se 4p. A shell may have gaps between its marks, so its centre is a mean and needn't be a level. Weight in a distant band can pull a mark far out, and the centre too.", "The shares of the highest filled and the lowest empty state are means over any states that are degenerate with them. Those within 0.3 eV can differ, since a flatter band nearby can outweigh that state.", "The rest of the states lies in shells that aren't named, such as most elements' outer s, or in no orbital, as between the atoms. Most metals' empty p shells aren't projected on, so their neighbours' counts and shares take in part of that weight.", "These states are calculated without spin–orbit coupling, which would split Ir 5d, Sb 5p and Se 4p."], "caution": "The crystal's structure or ground state is in some doubt; see the notes after the results.", "structure": {"cell": {"a": 6.442, "b": 6.227, "c": 6.439, "beta": 104.08}, "sites": [["Ir", "4e", 0.2437, 0.0035, 0.2463], ["Sb", "4e", 0.357, 0.6278, 0.1413], ["Se", "4e", 0.1437, 0.1264, 0.8529]], "relaxed_in": "r²SCAN", "starting_structure": "a calculated one from the Alexandria database"}, "values": {"filled_shells": {"Ir 5d": {"electrons_per_atom": 8.0, "centre_eV": -3.06, "lower_mark_eV": -5.6, "upper_mark_eV": -1.5}, "Sb 5s": {"electrons_per_atom": 1.6, "centre_eV": -9.85, "lower_mark_eV": -11.7, "upper_mark_eV": -5.3}, "Sb 5p": {"electrons_per_atom": 3.1, "centre_eV": -3.89, "lower_mark_eV": -7.8, "upper_mark_eV": -1.3}, "Se 4p": {"electrons_per_atom": 4.4, "centre_eV": -4.34, "lower_mark_eV": -6.9, "upper_mark_eV": -1.4}}, "shares_within_0.3_eV_of_the_valence_band_top_percent": {"Se 4p": 43, "Sb 5p": 31, "Ir 5d": 19, "the rest": 6}, "shares_within_0.3_eV_of_the_conduction_band_bottom_percent": {"Ir 5d": 56, "Sb 5s": 15, "Sb 5p": 9, "Se 4p": 8, "the rest": 12}, "shares_of_the_highest_filled_state_percent": {"Se 4p": 46, "Sb 5p": 32, "Ir 5d": 16, "the rest": 6}, "shares_of_the_lowest_empty_state_percent": {"Ir 5d": 63, "Sb 5s": 18, "Sb 5p": 6, "Se 4p": 2, "the rest": 12}}, "ground_state": {"method": "r²SCAN", "program": "our DFT code", "energy_above_hull_meV_per_atom": 21, "magnetic_order": "none"}, "notes_on_the_results": {"notes": ["The remaining notes are on the crystal's structure and ground state.", "The crystal lies 21 meV per atom above another structure of this formula, one built by analogy with a form of IrSbS, in space group Pca2_1.", "Another structure of this formula, one from the Materials Project in space group P2_13, lies 19 meV per atom below the crystal.", "In r²SCAN, a gap as narrow as this crystal's is often half the real one, or less."]}, "run_times": {"this_property": ["Our DFT code, r²SCAN single point with density of states (12 atoms, 5×5×5 k-mesh, 9×9×9 k-mesh for the density of states): 24 s on 16 vCPUs (AMD EPYC)."]}}